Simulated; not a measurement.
{"formula": "Ca2Co12Si7", "space_group": "P-6", "property": "altermagnetism and spin splitting", "method": {"name": "r²SCAN", "program": "dft", "known_error": "Its classing of a given order agreed with a second analysis for all 137 antiferromagnets in our tests, so it is as sure as the calculated order and structure."}, "notes": ["The remaining notes are on the crystal's structure and ground state.", "r²SCAN puts the magnetic metals Cr, Fe and Co too low in energy beside many of their compounds, so one that has been made can seem unstable, most of all where that element is among its competing phases.", "r²SCAN can give a metal moments that are too large, or that the real one lacks, and can choose the wrong order."], "caution": "The crystal's structure or ground state is in some doubt; see the notes after the results.", "structure": {"cell": {"a": 9.054, "c": 3.668}, "sites": [["Ca", "1a", 0, 0, 0], ["Ca", "1d", "1/3", "2/3", 0.5], ["Co", "3j", 0.1018, 0.3862, 0], ["Co", "3j", 0.3906, 0.2041, 0], ["Co", "3k", 0.047, 0.7617, 0.5], ["Co", "3k", 0.5572, 0.1252, 0.5], ["Si", "1e", "2/3", "1/3", 0], ["Si", "3j", 0.0606, 0.6172, 0], ["Si", "3k", 0.2698, 0.0413, 0.5]], "relaxed_in": "r²SCAN", "starting_structure": "a calculated one from the Alexandria database"}, "values": {"is_altermagnet": false, "largest_spin_moment_within_a_sphere_μB": 1.22}, "ground_state": {"method": "r²SCAN", "program": "dft", "energy_above_hull_meV_per_atom": 48, "magnetic_order": "antiferromagnetic"}, "notes_on_the_results": {"notes": ["In the calculated order, spins are parallel out to 3.67 Å, and opposed in 2/3 of the Co1–Co1 pairs at 4.07 Å and in 2/3 of the Co1–Co4 pairs at 4.39 Å. That leaves out the Co atoms with smaller moments. An element's sites are numbered as they come in the structure. The real crystal's pattern can be another.", "It isn't an altermagnet, since a translation takes one spin's atoms to the other's, which makes the two spins' bands the same at every k-point. None of the orders that were searched is one.", "The remaining notes are on the crystal's structure and ground state.", "In its magnetic order, a distortion shifts atoms by up to 0.01 Å, which is averaged out in the structure that is given."]}}